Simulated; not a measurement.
{"formula": "V3AlC", "space_group": "Cmcm", "property": "shifts of the vibrations at Γ with pressure", "method": {"name": "harmonic modes at Γ, from force constants by displacements in r²SCAN, in cells with 2% less and more volume, with the shape and atoms relaxed, in the same magnetic order", "program": "The DFT code, with our own scripts for the modes and their slopes", "known_error": "In our only test on a metal, Sb, the slope was nearly twice the measured one, while in 14 insulators without moments, half of 62 measured slopes, all under 10 cm⁻¹ per GPa, were met within 0.4."}, "notes": ["A Grüneisen parameter is −d ln ν/d ln V, and a slope is that times the frequency over the bulk modulus, both at zero pressure and 0 K.", "In our tests, two codes' Grüneisen parameters differed by up to 0.15 for lines above 170 cm⁻¹, and mostly by up to 0.4 for those from 90 to 150, and none under 90 was compared. For a line near 90 cm⁻¹ that pressure softens fast, they were −5.9 and −4.4.", "In our tests on 20 non-magnetic metals in r²SCAN, 1.5 times the k-points along each axis changed the highest line's Grüneisen parameter by 3% or less in 18, and by 10 and 14% in the other two.", "The k-points can move a metal's low modes far: in our tests a denser mesh raised one by half in one metal, and made a large imaginary one real in another."], "caution": "Some of these results are doubtful; see the notes after them.", "structure": {"cell": {"a": 2.92, "b": 10.242, "c": 8.147}, "sites": [["V", "4c", 0, 0.0357, 0.25], ["V", "8f", 0, 0.3701, 0.0285], ["Al", "4c", 0, 0.7511, 0.25], ["C", "4a", 0, 0, 0]], "relaxed_in": "r²SCAN", "starting_structure": "a guess, made by putting other elements into a known structure and scaling its cell"}, "values": {"highest_mode_slope_cm-1_per_GPa": 2.8, "highest_mode_gruneisen_parameter": 0.68, "least_gruneisen_parameter_of_modes_from_50_cm-1": null, "modes": [{"frequency_cm-1": 126, "symmetry": "B1u", "allowed_in": "infrared", "gruneisen_parameter": 0.4, "slope_cm-1_per_GPa": 0.3, "kinetic_energy_and_motion": "V 89%"}, {"frequency_cm-1": 146, "symmetry": "Ag", "allowed_in": "Raman", "gruneisen_parameter": null, "slope_cm-1_per_GPa": null, "kinetic_energy_and_motion": "V 73%, Al 27%"}, {"frequency_cm-1": 167, "symmetry": "Au", "allowed_in": "neither Raman nor infrared", "gruneisen_parameter": 1.3, "slope_cm-1_per_GPa": 1.3, "kinetic_energy_and_motion": "V 90%"}, {"frequency_cm-1": 168, "symmetry": "B1g", "allowed_in": "Raman", "gruneisen_parameter": 0.7, "slope_cm-1_per_GPa": 0.7, "kinetic_energy_and_motion": "V 72%, Al 28%"}, {"frequency_cm-1": 196, "symmetry": "Ag", "allowed_in": "Raman", "gruneisen_parameter": 1.22, "slope_cm-1_per_GPa": 1.4, "kinetic_energy_and_motion": "V 100%"}, {"frequency_cm-1": 204, "symmetry": "B1u", "allowed_in": "infrared", "gruneisen_parameter": 0.66, "slope_cm-1_per_GPa": 0.8, "kinetic_energy_and_motion": "V 77%"}, {"frequency_cm-1": 212, "symmetry": "B2u", "allowed_in": "infrared", "gruneisen_parameter": 1.35, "slope_cm-1_per_GPa": 1.7, "kinetic_energy_and_motion": "V 93%"}, {"frequency_cm-1": 223, "symmetry": "B3g", "allowed_in": "Raman", "gruneisen_parameter": 1.18, "slope_cm-1_per_GPa": 1.5, "kinetic_energy_and_motion": "V 93%"}, {"frequency_cm-1": 228, "symmetry": "B2u", "allowed_in": "infrared", "gruneisen_parameter": 1.13, "slope_cm-1_per_GPa": 1.5, "kinetic_energy_and_motion": "V 99%"}, {"frequency_cm-1": 229, "symmetry": "B1g", "allowed_in": "Raman", "gruneisen_parameter": 1.22, "slope_cm-1_per_GPa": 1.6, "kinetic_energy_and_motion": "V 96%"}, {"frequency_cm-1": 232, "symmetry": "B3u", "allowed_in": "infrared", "gruneisen_parameter": 1.1, "slope_cm-1_per_GPa": 1.5, "kinetic_energy_and_motion": "V 97%"}, {"frequency_cm-1": 238, "symmetry": "B2g", "allowed_in": "Raman", "gruneisen_parameter": 1.39, "slope_cm-1_per_GPa": 1.9, "kinetic_energy_and_motion": "V 100%"}, {"frequency_cm-1": 271, "symmetry": "B3g", "allowed_in": "Raman", "gruneisen_parameter": 1.22, "slope_cm-1_per_GPa": 1.9, "kinetic_energy_and_motion": "V 100%"}, {"frequency_cm-1": 285, "symmetry": "B3u", "allowed_in": "infrared", "gruneisen_parameter": 2.06, "slope_cm-1_per_GPa": 3.4, "kinetic_energy_and_motion": "Al 86%"}, {"frequency_cm-1": 297, "symmetry": "B1g", "allowed_in": "Raman", "gruneisen_parameter": 2.07, "slope_cm-1_per_GPa": 3.6, "kinetic_energy_and_motion": "Al 68%, V 32%"}, {"frequency_cm-1": 311, "symmetry": "Ag", "allowed_in": "Raman", "gruneisen_parameter": 1.58, "slope_cm-1_per_GPa": 2.9, "kinetic_energy_and_motion": "V 91%"}, {"frequency_cm-1": 326, "symmetry": "B3g", "allowed_in": "Raman", "gruneisen_parameter": 1.39, "slope_cm-1_per_GPa": 2.6, "kinetic_energy_and_motion": "V 75%, Al 25%"}, {"frequency_cm-1": 357, "symmetry": "B2u", "allowed_in": "infrared", "gruneisen_parameter": 1.71, "slope_cm-1_per_GPa": 3.5, "kinetic_energy_and_motion": "Al 82%, V 17%"}, {"frequency_cm-1": 383, "symmetry": "Ag", "allowed_in": "Raman", "gruneisen_parameter": 1.76, "slope_cm-1_per_GPa": 3.9, "kinetic_energy_and_motion": "Al 63%, V 37%"}, {"frequency_cm-1": 410, "symmetry": "B3g", "allowed_in": "Raman", "gruneisen_parameter": 1.7, "slope_cm-1_per_GPa": 4.0, "kinetic_energy_and_motion": "Al 67%, V 33%"}, {"frequency_cm-1": 422, "symmetry": "B1u", "allowed_in": "infrared", "gruneisen_parameter": 1.74, "slope_cm-1_per_GPa": 4.3, "kinetic_energy_and_motion": "Al 75%, V 24%"}, {"frequency_cm-1": 615, "symmetry": "B2u", "allowed_in": "infrared", "gruneisen_parameter": 1.27, "slope_cm-1_per_GPa": 4.5, "kinetic_energy_and_motion": "C 98%; stretches V–C"}, {"frequency_cm-1": 623, "symmetry": "B1u", "allowed_in": "infrared", "gruneisen_parameter": 0.97, "slope_cm-1_per_GPa": 3.5, "kinetic_energy_and_motion": "C 79%, V 20%; stretches V–C"}, {"frequency_cm-1": 685, "symmetry": "B1u", "allowed_in": "infrared", "gruneisen_parameter": 0.83, "slope_cm-1_per_GPa": 3.3, "kinetic_energy_and_motion": "C 90%; stretches V–C"}, {"frequency_cm-1": 698, "symmetry": "B2u", "allowed_in": "infrared", "gruneisen_parameter": 0.95, "slope_cm-1_per_GPa": 3.8, "kinetic_energy_and_motion": "C 91%; stretches V–C"}, {"frequency_cm-1": 698, "symmetry": "Au", "allowed_in": "neither Raman nor infrared", "gruneisen_parameter": 0.7, "slope_cm-1_per_GPa": 2.9, "kinetic_energy_and_motion": "C 90%; stretches V–C"}, {"frequency_cm-1": 704, "symmetry": "B3u", "allowed_in": "infrared", "gruneisen_parameter": 0.68, "slope_cm-1_per_GPa": 2.8, "kinetic_energy_and_motion": "C 90%; stretches V–C"}], "bulk_modulus_GPa": 172, "percent_change_of_axes_for_1_percent_of_volume": {"a": 0.28, "b": 0.4, "c": 0.32}}, "ground_state": {"method": "r²SCAN", "program": "dft", "energy_above_hull_meV_per_atom": 68, "magnetic_order": "antiferromagnetic"}, "notes_on_the_results": {"notes": ["The line at 146 cm⁻¹ moves too unevenly on the two sides to have a single slope. Squeezing and stretching give Grüneisen parameters of 0.22 and 1.32. Any other figure for such a line is the mean of the two sides', and counts as no value.", "If it's really a metal, free electrons largely hide the infrared lines.", "A separate calculation of its harmonic spectrum, by frozen waves, found no imaginary mode at its own wavevectors.", "The remaining notes are on the crystal's structure and ground state.", "Only some starts reach its moments, and DFT often gives such a metal moments that the real one lacks, so this one's may not be real."]}, "run_times": {"this_property": ["r²SCAN relaxation in a fixed cell, 10 runs (20 atoms, 360 k-points, spin-polarised): from 30 s (2 steps) to 99 s (4 steps) on 16 vCPUs, summing to 8.6 min.", "r²SCAN finite-difference Γ-point phonons with their ground state, 3 runs (20 atoms, 360 k-points, spin-polarised): 70 to 85 min each on 16 vCPUs (Intel Xeon), summing to 3.8 h.", "Together these used 63 vCPU-hours."]}}